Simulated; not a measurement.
{"formula": "Ti2TaMo3", "space_group": "Cmmm", "property": "relaxed structure and formation energy", "method": {"name": "r²SCAN", "program": "dft", "known_error": "On alloys and other crystals with few anions or none in our tests, it missed measured formation enthalpies by 0.05 eV per atom and volumes by 1.5% on average. Its competing phases and elements may have used any of our builds. Put on one zero, their energies agreed within 0.13 meV per atom in nine of ten, but about one magnetic run in fifty ended in another state."}, "notes": ["A learned potential took the relaxation's first steps, and DFT finished it. No distortion of lower symmetry was looked for, except any that an order of spins or orbitals brings, so the crystal may be unstable against one.", "The values with spin–orbit coupling rest on a further run, with no atom moved. All the others leave it out.", "The hull is built from a list of measured and predicted phases of these elements, in the same method. Most of those were relaxed by a learned potential and then loosely by DFT, which in a few left the potential's cell as it was.", "In our tests the cohesive energies of 22 transition metals missed by 0.4 eV per atom on average, and a compound carries its elements' errors in proportion.", "The states at the Fermi level are averaged over about 0.1 eV.", "A label such as Mo1 counts that element's sites, in the structure's order.", "The formation energy is relative to ω-Ti (lower in r²SCAN than its usual form), bcc Ta and bcc Mo.", "Our list of phases has no other structure of this formula, so none was compared."], "structure": {"cell": {"a": 4.509, "b": 13.409, "c": 3.185}, "sites": [["Ti", "4i", 0, 0.3316, 0], ["Ta", "2a", 0, 0, 0], ["Mo", "2c", 0.5, 0, 0.5], ["Mo", "4j", 0, 0.168, 0.5]], "relaxed_in": "r²SCAN", "before_relaxation": {"source": "a calculated one from the Alexandria database", "space_group": "Cmmm", "cell": {"a": 4.545, "b": 13.387, "c": 3.198}, "sites": [["Ti", "4i", 0, 0.3321, 0], ["Ta", "2a", 0, 0, 0], ["Mo", "2c", 0.5, 0, 0.5], ["Mo", "4j", 0, 0.1686, 0.5]]}}, "values": {"formation_energy_eV_per_atom": -0.063, "energy_above_hull_meV_per_atom": 85, "cohesive_energy_eV_per_atom": 5.77, "band_gap_eV": 0.0, "states_at_fermi_level_per_eV_per_atom": 1.53, "unenhanced_sommerfeld_coefficient_mJ_per_K2_per_mol_of_atoms": 3.61, "density_g_per_cm3": 9.74, "volume_Å3_per_atom": 16.05, "magnetic_order": "none", "formation_energy_with_spin_orbit_eV_per_atom": -0.064, "band_gap_with_spin_orbit_eV": 0.0, "states_at_fermi_level_with_spin_orbit_per_eV_per_atom": 1.52, "dimensions_of_bonding": 3, "is_polar": false, "nearest_neighbours_Å": {"Ti–Mo": 2.71, "Ta–Mo": 2.76}, "neighbours": {"Ti": "8 Mo (2 at 2.71 and 6 at 2.76 Å), 4 Ti (2 at 3.14 and 2 at 3.19 Å) and 2 Ta at 3.19 Å", "Ta": "8 Mo at 2.76 Å, 2 Ta at 3.19 Å and 4 Ti at 3.19 Å", "Mo1": "4 Ta at 2.76 Å, 4 Ti at 2.76 Å and 6 Mo at 3.19 Å", "Mo2": "6 Ti (2 at 2.71 and 4 at 2.76 Å), 2 Ta at 2.76 Å and 6 Mo (2 at 3.15 and 4 at 3.19 Å)"}, "lowest_mixture_of_other_formulas": [{"formula": "Ti2TaMo2", "space_group": "R-3m", "share_of_atoms": 0.595, "formation_energy_eV_per_atom": -0.137, "structure_is_from": "Alexandria"}, {"formula": "TiMo2", "space_group": "I4/mmm", "share_of_atoms": 0.286, "formation_energy_eV_per_atom": -0.147, "structure_is_from": "OQMD"}, {"formula": "Ta2Mo3", "space_group": "I4/mmm", "share_of_atoms": 0.119, "formation_energy_eV_per_atom": -0.199, "structure_is_from": "Alexandria"}], "energy_above_that_mixture_meV_per_atom": 85}, "notes_on_the_results": {"notes": ["No lower state came from starting with parallel or opposed spins."]}, "run_times": {"relaxation_and_ground_state": ["The learned potential PET-MAD, first guess at the structure, which DFT may not use (6 atoms): 16 s on 4 vCPUs (AMD EPYC).", "r²SCAN single point, 19 runs: from 9 s (6 atoms, 105 k-points, spin-polarised) to 35 s (12 atoms, 160 k-points, spin-polarised, light settings) on 4 vCPUs (AMD EPYC), summing to 6.0 min.", "r²SCAN relaxation (6 atoms, 384 k-points, 7 steps): 31 s on 4 vCPUs (AMD EPYC).", "r²SCAN relaxation (6 atoms, 936 k-points, 5 steps): 14 s on 16 vCPUs (AMD EPYC).", "r²SCAN single point with band energies (6 atoms, 432 k-points, bands at 359 k-points): 8 s on 16 vCPUs (AMD EPYC).", "r²SCAN single point with density of states (6 atoms, 243 k-points, 1,944-point k-mesh for the density of states): 19 s on 4 vCPUs (AMD EPYC).", "r²SCAN+SOC single point with density of states (6 atoms, 243 k-points, 1,944-point k-mesh for the density of states): 23 s on 16 vCPUs (AMD EPYC).", "Together these used 41 vCPU-minutes."]}}